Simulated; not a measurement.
{"formula": "CaLa5Y6", "space_group": "C2/m", "property": "surface energy and work function", "of": {"face": "(0 0 1)", "termination": "half a plane of CaLa2, with 3 Y at 1.60 Å beneath it as cut"}, "method": {"name": "r²SCAN on a slab", "program": "dft", "known_error": "In our r²SCAN tests on four faces of Fe and Ni, work functions were 0.25 to 1.0 eV too low, and Fe's mean surface energy matched measurement; other magnets' are untested."}, "notes": ["The slab was started in the crystal's magnetic order, and no other was tried at the face.", "The surface stress is rough: in our test on one face of a metal, it went from 0.8 to 1.9 N/m with the mesh and the thickness.", "The cut leaves half of one plane on each side, and a face that ends in a whole plane can have very different values.", "The slab is bare and stoichiometric. A learned potential (PET-OMat) chose its cut and starting positions, from which r²SCAN relaxed it. A reconstruction may have been missed, and no other thickness was tried.", "The remaining notes are on the crystal's structure and ground state.", "r²SCAN can give a metal moments that are too large, or that the real one lacks, and can choose the wrong order."], "caution": "Some of these results are doubtful; see the notes after them.", "structure": {"cell": {"a": 12.317, "b": 11.11, "c": 6.407, "beta": 100.04}, "sites": [["Ca", "2a", 0, 0, 0], ["La", "2d", 0, 0.5, 0.5], ["La", "4g", 0, 0.3383, 0], ["La", "4h", 0, 0.1676, 0.5], ["Y", "4i", 0.2484, 0, 0.746], ["Y", "8j", 0.2459, 0.3321, 0.7474]], "relaxed_in": "r²SCAN", "starting_structure": "a calculated one from the Alexandria database", "slab": {"atoms": 48, "thickness_A": 12.6, "surface_cell": {"a": 11.11, "b": 12.32, "gamma": 90.0}}}, "values": {"surface_energy_J_per_m2": 0.92, "work_function_eV": 2.83, "tensile_surface_stress_averaged_over_directions_N_per_m": 0.3, "outer_atoms_move_out_from_slab_middle_A": {"Ca": 0.02, "La": -0.17}}, "ground_state": {"method": "r²SCAN", "program": "dft", "energy_above_hull_meV_per_atom": 44, "magnetic_order": "antiferromagnetic"}, "notes_on_the_results": {"notes": ["The final run, on a finer mesh than the relaxation's, leaves forces of up to 0.20 eV/Å, so the moves are rough.", "The cut breaks 8.8 La–Y (3.68 to 3.77 Å), 8.8 Y–Y (3.70 to 3.73 Å), 5.8 La–La (3.67 to 3.72 Å), 4.4 Ca–Y (3.71 to 3.76 Å) and 2.9 Ca–La (3.71 Å) bonds per nm², for the two new faces together.", "Another cut of this face gives 0.93 J/m², as the mean of its two sides."]}, "run_times": {"this_property": ["The learned potential PET-OMat, first guess at the structure, which DFT may not use (12 atoms): 12 s on 4 vCPUs (AMD EPYC).", "The learned potential PET-OMat, screening and relaxations of candidate slabs, 4 runs (at most 96 atoms): from 31 s (1 face) to 3.8 min (16 faces) on 16 vCPUs, summing to 5.6 min.", "r²SCAN relaxation in a fixed cell, 5 runs (spin-polarised, cell with vacuum): from 8.9 min (24 atoms, 30 k-points, 5 steps) to 1.9 h (48 atoms, 12 k-points, 16 steps) on 16 vCPUs, summing to 2.9 h.", "r²SCAN single point, 9 runs (spin-polarised): from 3.1 min (12 atoms, 539 k-points) to 31 min (48 atoms, 25 k-points, cell with vacuum) on 16 vCPUs, summing to 2.4 h.", "r²SCAN single point, with its SCF unconverged, 2 runs (48 atoms, 35 k-points, spin-polarised, cell with vacuum): 2.3 to 3.4 h each on 32 vCPUs (Intel Xeon).", "r²SCAN single point, out of memory (48 atoms, 35 k-points, spin-polarised, cell with vacuum): 5 s on 32 vCPUs (Intel Xeon).", "Together these used 270 vCPU-hours.", "These runs were for 5 cuts of its faces together."]}}